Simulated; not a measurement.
{"formula": "PmHBr2", "space_group": "R3m", "property": "effective masses", "method": {"name": "r²SCAN+rVV10 without spin–orbit coupling or phonons, as the bare bands' conductivity masses, averaged over each edge's carriers at 300 K", "program": "Our DFT code and BoltzTraP2 26.3.1", "known_error": "We have no test with 4f electrons in the core, and in our tests against HSE06 with spin–orbit coupling, r²SCAN's mean masses were 8% off for the electrons of 12 semiconductors and 13% off for the holes of nine, which were mostly too light."}, "notes": ["A carrier's mass is the harmonic mean over directions.", "The distance to the next band is the least at one k-point, among the states within 0.1 eV of the edge.", "Real 4f levels, which are left out, can lie within the gap, and then take the place of a band edge.", "Coordinates of k are in the reciprocal axes of the conventional cell.", "The remaining notes are on the crystal's structure and ground state.", "Pm is calculated as trivalent, with its 4f electrons held in the core, so their moment and levels are left out. Its PAW file is pslibrary's, regenerated with an added f projector that was set by agreement with VASP.", "The gap in r²SCAN+rVV10 is usually too narrow, but the 4f levels that are left out, above all Pr's and Tb's, can really lie inside a wide gap, and make the real one narrower still."], "structure": {"cell": {"a": 3.939, "c": 21.055}, "sites": [["Pm", "3a", 0, 0, 0], ["H", "3a", 0, 0, 0.3333], ["Br", "3a", 0, 0, 0.5745], ["Br", "3a", 0, 0, 0.7588]], "relaxed_in": "r²SCAN+rVV10", "starting_structure": "a calculated one from the Alexandria database"}, "values": {"electron_mass_mₑ": 1.5, "electron_masses_by_direction_mₑ": {"in the ab plane": 1.7, "along c": 1.1}, "electron_density_of_states_mass_mₑ": 5.2, "effective_density_of_conduction_states_at_300_K_per_cm3": 3e+20, "conduction_bottom_at": "near k = (0.1, 0.1, 0)", "distance_to_the_next_conduction_band_eV": 0.02, "hole_mass_mₑ": 1.3, "hole_masses_by_direction_mₑ": {"in the ab plane": 1.4, "along c": 1.1}, "hole_density_of_states_mass_mₑ": 1.4, "effective_density_of_valence_states_at_300_K_per_cm3": 4e+19, "valence_top_at": "zone-boundary point k = (0, 0, 1.5)", "distance_to_the_next_valence_band_eV": 0.99}, "ground_state": {"method": "r²SCAN+rVV10", "program": "our DFT code", "energy_above_hull_meV_per_atom": 0, "magnetic_order_without_4f_moments": "none"}, "run_times": {"this_property": ["Our DFT code, r²SCAN+rVV10 single point with band energies, 7 runs (4 atoms, 108 k-points): from 6 s (bands at 11 k-points) to 19 s (bands at 320 k-points) on 4 vCPUs (Intel Xeon), summing to 82 s.", "BoltzTraP2, band interpolation and Boltzmann transport (4 atoms, 4 bands, 485 irreducible k-points): 25 s on 4 vCPUs (Intel Xeon).", "Together these used 7.1 vCPU-minutes."]}}